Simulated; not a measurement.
{"formula": "C24H26N4O4", "space_group": "P-1", "property": "effective masses", "method": {"name": "r²SCAN+rVV10 without spin–orbit coupling or phonons, as the bare bands' conductivity masses, averaged over each edge's carriers at 300 K", "program": "The DFT code and BoltzTraP2 26.3.1"}, "notes": ["A carrier's mass is the harmonic mean over directions.", "The distance to the next band is the least at one k-point, among the states within 0.1 eV of the edge.", "A density-of-states mass gives the effective density of states at 300 K, and can lie under the conductivity mass where a band isn't parabolic.", "Values are capped at 50 mₑ. A heavier mass is only rough, and the interpolation's noise can make it far too light.", "Coordinates of k are in the reciprocal axes of the conventional cell.", "The remaining notes are on the crystal's structure and ground state.", "In a crystal of molecules, the gap in r²SCAN+rVV10 was typically 35 to 45% narrower than by G₀W₀ in our tests."], "values": {"electron_mass_mₑ": 16, "electron_masses_by_direction_mₑ": {"at 19° from the normal to the bc plane": 6.7, "at 7° from [01−1]": 38, "at 19° from [1−1−1]": "over 50"}, "electron_density_of_states_mass_mₑ": 12, "effective_density_of_conduction_states_at_300_K_per_cm3": 1e+21, "conduction_bottom_at": "zone-boundary point k = (0.5, 0.5, −0.5)", "distance_to_the_next_conduction_band_eV": 0.66, "hole_mass_mₑ": 15, "hole_masses_by_direction_mₑ": {"at 8° from a": 6.1, "at 11° from [011]": 34, "at 11° from [01−1]": "over 50"}, "hole_density_of_states_mass_mₑ": 13, "effective_density_of_valence_states_at_300_K_per_cm3": 1.1e+21, "valence_top_at": "zone-boundary point k = (0, 0, 0.5)", "distance_to_the_next_valence_band_eV": 0.33}, "structure": {"cell": {"a": 8.012, "b": 7.888, "c": 9.003, "alpha": 108.22, "beta": 103.48, "gamma": 97.28}, "sites": [["C", "2i", 0.0288, 0.2235, 0.1309], ["C", "2i", 0.0707, 0.7732, 0.3855], ["C", "2i", 0.0991, 0.1326, 0.2331], ["C", "2i", 0.1271, 0.3024, 0.6837], ["C", "2i", 0.1428, 0.3509, 0.1008], ["C", "2i", 0.1623, 0.6733, 0.4895], ["C", "2i", 0.1579, 0.8136, 0.9425], ["C", "2i", 0.2784, 0.1683, 0.3057], ["C", "2i", 0.3214, 0.388, 0.1729], ["C", "2i", 0.3577, 0.75, 0.5518], ["C", "2i", 0.3907, 0.2975, 0.2768], ["C", "2i", 0.4258, 0.9398, 0.0004], ["H", "2i", 0.0127, 0.0325, 0.2557], ["H", "2i", 0.0977, 0.9186, 0.4609], ["H", "2i", 0.0917, 0.4217, 0.021], ["H", "2i", 0.1097, 0.6855, 0.5932], ["H", "2i", 0.1292, 0.765, 0.2854], ["H", "2i", 0.1374, 0.5275, 0.4184], ["H", "2i", 0.1567, 0.4444, 0.7663], ["H", "2i", 0.188, 0.3001, 0.5867], ["H", "2i", 0.1919, 0.2251, 0.7528], ["H", "2i", 0.3292, 0.0948, 0.383], ["H", "2i", 0.3875, 0.8976, 0.621], ["H", "2i", 0.4161, 0.7259, 0.4503], ["H", "2i", 0.4097, 0.4865, 0.15], ["O", "2i", 0.2641, 0.941, 0.9131], ["O", "2i", 0.4334, 0.6591, 0.6582], ["N", "2i", 0.2484, 0.7414, 0.0379], ["N", "2i", 0.4228, 0.8238, 0.076]], "relaxed_in": "r²SCAN+rVV10", "starting_structure": "a measured one from the Crystallography Open Database"}, "ground_state": {"method": "r²SCAN+rVV10", "program": "dft", "energy_above_hull_meV_per_atom": 222, "magnetic_order": "none"}, "notes_on_the_results": {"notes": ["Electrons, whose edge lies at the zone-boundary point k = (0.5, 0.5, −0.5): 6.67 mₑ at 19° from the normal to the bc plane, 37.9 at 7° from [01−1] and 120 at 19° from [1−1−1], with a harmonic mean of 16.3. Their density-of-states mass, with all bands and valleys, is 11.9 mₑ. At the edge's own wavevector, the next band lies 0.88 eV higher. Among the states within 0.1 eV of the edge, that vertical distance falls to about 0.66 eV.", "Holes, whose edge lies at the zone-boundary point k = (0, 0, 0.5): 6.07 mₑ at 8° from a, 34.4 at 11° from [011] and 330 at 11° from [01−1], with a harmonic mean of 15.3. Their density-of-states mass, with all bands and valleys, is 12.5 mₑ. At the edge's own wavevector, the next band lies 0.38 eV lower. Among the states within 0.1 eV of the edge, that vertical distance falls to about 0.33 eV.", "The remaining notes are on the crystal's structure and ground state.", "Its volume ends 7% smaller than in the measured structure from which it began. The calculation leaves out thermal and zero-point expansion."], "on_the_method": {"known_error": "We have no test on crystals of molecules or on bands as narrow as its electrons' and holes', whose masses depend strongly on the functional, and whose real carriers often hop as small polarons."}}, "run_times": {"this_property": ["r²SCAN+rVV10 single point with band energies, 5 runs (58 atoms, 3×3×3 k-mesh): from 8 s (bands at 1 k-point) to 56 s (bands at 320 k-points) on 16 vCPUs (AMD EPYC), summing to 2.4 min.", "BoltzTraP2, band interpolation and Boltzmann transport (58 atoms, 3 bands, 330 irreducible k-points): 3 s on 4 vCPUs (AMD EPYC).", "Together these used 39 vCPU-minutes."]}}